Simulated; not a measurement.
{"formula": "V2NiGe", "space_group": "P4/mmm", "property": "magnetic ordering temperature, exchange couplings and magnons", "method": {"name": "r²SCAN linear response, with a classical Monte Carlo", "program": "The DFT code and UppASD 6.0.2"}, "notes": ["The spins are turned slightly, with all the electrons free to relax, and the energy is mapped on E = −Σ J e·e over pairs of unit vectors, so a positive J favours parallel spins.", "The Curie–Weiss temperature is much rougher than an ordering temperature, and can have the wrong sign where couplings compete.", "A coupling's neighbours are the number of such pairs that an atom of its first site has, on average.", "The remaining notes are on the crystal's structure and ground state.", "r²SCAN can give a metal moments that are too large, or that the real one lacks, and can choose the wrong order."], "caution": "Some of these results are doubtful; see the notes after them.", "values": {"neel_temperature_K": 617, "mean_field_temperature_K": 1120, "curie_weiss_temperature_K": -973, "model_keeps_the_order": true, "magnon_bandwidth_meV": 549, "fastest_magnon_speed_km_per_s": 150, "mean_spins_with_what_they_induce_μB": {"V": 1.33}, "chief_couplings": [{"pair": "V–V", "distance_Å": 2.53, "neighbours": 4, "spins": "opposed", "J_meV": -66.8}, {"pair": "V–V", "distance_Å": 3.57, "neighbours": 4, "spins": "parallel", "J_meV": -11.0}, {"pair": "V–V", "distance_Å": 4.0, "neighbours": 2, "spins": "opposed", "J_meV": 5.8}, {"pair": "V–V", "distance_Å": 5.05, "neighbours": 4, "spins": "parallel", "J_meV": 16.1}, {"pair": "V–V", "distance_Å": 5.37, "neighbours": 4, "spins": "opposed", "J_meV": -3.6}, {"pair": "V–V", "distance_Å": 5.37, "neighbours": 4, "spins": "opposed", "J_meV": 0.5}, {"pair": "V–V", "distance_Å": 6.92, "neighbours": 16, "spins": "parallel", "J_meV": -0.9}]}, "structure": {"cell": {"a": 3.573, "c": 4.003}, "sites": [["V", "2e", 0, 0.5, 0.5], ["Ni", "1a", 0, 0, 0], ["Ge", "1c", 0.5, 0.5, 0]], "relaxed_in": "r²SCAN", "starting_structure": "a calculated one from the Alexandria database"}, "ground_state": {"method": "r²SCAN", "program": "dft", "energy_above_hull_meV_per_atom": 16, "magnetic_order": "antiferromagnetic"}, "notes_on_the_results": {"notes": ["The state that began with all its spins parallel has lost its moments, and lies 58 meV per spin above this order in r²SCAN, which is far less than parallel spins do in the model. So its spins don't follow the model, and none of these values can be relied on.", "In this calculation it is a metal.", "All of one atom's couplings add up to: V +290 meV. In such a sum each counts as positive where it favours this order. The model fades them out between 12 and 24 Å, and each sum is of the faded ones, though the chief couplings are given whole. In the model, parallel spins lie 271 meV per spin above this order, with the structure held.", "In the model this order is stable against every small turn, so no spiral, canting or other order lies lower.", "In one direction its order has next to no stiffness, since its layers or chains are hardly coupled or since couplings cancel, and a lone layer or chain of such spins never quite orders. So the Monte Carlo's figure is only an estimate: the temperature at which the order spreads across the finite sample that was simulated, or across one of its layers. Whether and where the real crystal orders would depend on its anisotropy and on quantum fluctuations, which are left out.", "The magnons are from linear spin-wave theory without anisotropy. The long waves' speed in the slowest direction couldn't be settled. The higher magnons would be broadened by the electrons' spin flips.", "The response is on a k-mesh of 1,000 points, with a smearing of 0.1 eV.", "A metal's distant couplings converge slowly. In our test on 142 metals of up to 16 atoms, by the force theorem, a k-mesh 1.5 times as fine, with the couplings faded out by 36 Å, changed the mean-field temperature by a median 1%. It changed those stiffnesses and magnon speeds that we would give as values by a median 3%, and one in ten by over 14%, and it reversed the order's stability against small turns in 9 of the metals."]}, "run_times": {"this_property": ["r²SCAN single point (8 atoms, 144 k-points, spin-polarised, light settings): 9 s on 4 vCPUs (AMD EPYC).", "r²SCAN single point with exchange couplings (8 atoms, 1,000 k-points, spin-polarised): 14 min on 8 vCPUs (Intel Xeon).", "UppASD, classical Heisenberg Monte Carlo temperature scan with the model's ground state and spin waves (4 spins and 4,540 couplings per cell, supercells of some thousands of spins): 17 min on 4 vCPUs (AMD EPYC).", "Together these used 3.0 vCPU-hours."]}}